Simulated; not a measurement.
{"formula": "SrRu2Ge2", "space_group": "Fddd", "property": "Bader charges", "method": {"name": "r²SCAN, with Bader's analysis of the density", "program": "our DFT code", "known_error": "In our tests on over 100 crystals, our DFT code's and VASP's mean charges of an element differed by 0.01 e in the median, and by about 0.3 e at most, in perchlorates, where our DFT code's match a calculation with all the electrons."}, "notes": ["A Bader charge is not an oxidation state: in a salt it's usually smaller, and in an alloy it also counts how the atoms share the space.", "Our own script averages the atoms' charges, and gives any maximum of the density on a bond between two like atoms of a non-metal or metalloid to those atoms.", "Electrons between the atoms, as in an electride, count as an atom's unless the density has a maximum there."], "structure": {"origin_choice": 2, "cell": {"a": 6.151, "b": 10.396, "c": 12.822}, "sites": [["Sr", "8a", 0.125, 0.125, 0.125], ["Ru", "16g", 0.125, 0.125, 0.5047], ["Ge", "16f", 0.125, 0.4449, 0.125]], "relaxed_in": "r²SCAN", "starting_structure": "a calculated one from the Alexandria database"}, "values": {"mean_charges_e": {"Sr": 1.45, "Ru": -0.64, "Ge": -0.08}, "mean_basin_volumes_Å3": {"Sr": 19.3, "Ru": 21.9, "Ge": 19.7}}, "ground_state": {"method": "r²SCAN", "program": "our DFT code", "energy_above_hull_meV_per_atom": 0, "magnetic_order": "none"}, "run_times": {"this_property": ["Our DFT code, r²SCAN single point with Bader charges (10 atoms, 432 k-points): 41 s on 4 vCPUs (AMD EPYC)."]}}